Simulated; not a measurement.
{"formula": "LiPu2S3", "space_group": "Immm", "property": "magnetic ground state among collinear orders", "method": {"name": "r²SCAN", "program": "dft", "known_error": "On compounds of Ce, Yb and the actinides in our tests, it told rightly whether a magnet has a net moment or is an antiferromagnet in 29 of 41, and gave moments to 30 of 43 that have no magnetic order."}, "notes": ["The moments are spins alone, and a site's is that within a sphere whose radius is about 0.4 of its atom's shortest bond.", "A label such as S1 counts that element's sites, in the structure's order.", "The values with spin–orbit coupling rest on a further run, with no atom moved and the spins started along c. All the others leave it out. A small change in an actinide's spin doesn't show that the coupling matters little.", "The polarisation is averaged over about 0.1 eV.", "A partly filled 5f shell has several states in r²SCAN, and a calculation can end in one that is up to 0.1 eV per atom above the lowest, with another gap and another ranking of the magnetic orders. In our tests, r²SCAN's volumes for metals with moments on plutonium ran from 6% too small to 10% too large.", "The moments on plutonium are the spins alone, without the orbital moment, which opposes the spin and is usually as large or larger. The real moments on plutonium, and their order, may be quite different, and in many such metals they vanish. With five 5f electrons plutonium's real moment is about 1 μB at most, and with six it is zero, so a larger spin here doesn't mean a larger real moment.", "r²SCAN can give a metal moments that are too large, or that the real one lacks, and can choose the wrong order."], "caution": "Some of these results are doubtful; see the notes after them.", "values": {"magnetic_order": "ferromagnetic", "kind_of_order_is_decided_in_this_method": false, "net_moment_μB_per_formula_unit": 11.0, "magnetisation_T": 0.95, "site_moments_μB": {"Pu": 4.94, "S1": -0.06, "S2": -0.06}, "spin_polarisation_at_fermi_level_percent": 100, "whole_band_gap_of_the_insulating_spin_eV": 3.04, "with_spin_orbit": {"sizes_of_spin_moments_μB": {"Pu": 4.75}, "net_spin_moment_μB_per_formula_unit": 10.68}, "without_it_on_the_same_k_points": {"sizes_of_spin_moments_μB": {"Pu": 4.96}, "net_spin_moment_μB_per_formula_unit": 11.0}, "list_of_orders_from_another_structure_or_filling": [{"order": "spins opposed in none of the Pu–Pu pairs at 3.91 Å, 1/4 at 4.02 Å, half at 4.04 Å and half at 5.63 Å", "energy_meV_per_magnetic_atom": -10.2}, {"order": "parallel spins", "energy_meV_per_magnetic_atom": 0}, {"order": "spins opposed in none of the Pu–Pu pairs at 3.91 Å, half at 4.02 Å, none at 4.04 Å and half at 5.63 Å", "energy_meV_per_magnetic_atom": 39}, {"order": "spins opposed in none of the Pu–Pu pairs at 3.91 Å, half at 4.02 Å, all at 4.04 Å and all at 5.63 Å", "energy_meV_per_magnetic_atom": 46}]}, "structure": {"cell": {"a": 4.018, "b": 5.613, "c": 11.948}, "sites": [["Li", "2a", 0, 0, 0], ["Pu", "4i", 0, 0, 0.3358], ["S", "2d", 0.5, 0, 0.5], ["S", "4j", 0.5, 0, 0.1675]], "relaxed_in": "r²SCAN", "starting_structure": "a calculated one from the Alexandria database"}, "ground_state": {"method": "r²SCAN", "program": "dft", "energy_above_hull_meV_per_atom": 34}, "notes_on_the_results": {"notes": ["Opposed spins lay about as low or lower in the rougher runs, and that order may not have been relaxed in the structure by which parallel spins then gained, so the kind of order isn't decided.", "By their coarse meshes of k-points, the list's energies can be several meV off.", "The runs in the list of orders had another structure, spin state or filling of the orbitals than the ground state, so their energies don't measure the coupling of its spins.", "The pairs that S bridges at over 140° are Pu–S–Pu at 5.61 Å (178 to 180°).", "This is the lowest state found from 11 collinear starts. The list's distances and energies, per Pu, are from rougher runs with fewer k-points, on the structure to which parallel spins first relaxed. With the two compared states relaxed and with the full k-points, the best other state lies 9.9 meV per Pu higher. The best other state turns over less often than the simplest orders do, as with two layers up and two down, or unevenly, as with one spin in four. Against parallel spins, the lowest of the simplest lies at +46 meV per Pu in the rougher runs. The list leaves out further states, from +46 up.", "Parallel spins gain 26 meV per Pu by a distortion that changes the crystal's symmetry, to which an opposed order led, and the comparison allows for that. Much of that gain may come from another filling of the f orbitals, and not from the atoms' moves.", "A distortion to a lower symmetry shifts atoms by up to 0.02 Å, which is averaged out in the structure that is given.", "It is a half-metal, with its gap in the minority spin. DFT can miss strong correlation in the 5f bands of plutonium, so the real states at the Fermi level may be quite different.", "Spin–orbit coupling takes the ground state's density of states at the Fermi level from 0.69 to 1.07 per eV per atom. So large a change may come from a sharp peak, and is then unreliable."]}}